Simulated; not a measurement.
{"formula": "Y3Ag2Zn4", "space_group": "C2/m", "property": "Bader charges", "method": {"name": "r²SCAN, with Bader's analysis of the density", "program": "our DFT code", "known_error": "In our tests on over 100 crystals, our DFT code's and VASP's mean charges of an element differed by 0.01 e in the median, and by about 0.3 e at most, in perchlorates, where our DFT code's match a calculation with all the electrons."}, "notes": ["Sites are numbered by element in the order of the structure's list, and are given only where an element's atoms differ by 0.05 e or more.", "A Bader charge is not an oxidation state: in a salt it's usually smaller, and in an alloy it also counts how the atoms share the space.", "Our own script averages the atoms' charges, and gives any maximum of the density on a bond between two like atoms of a non-metal or metalloid to those atoms.", "Electrons between the atoms, as in an electride, count as an atom's unless the density has a maximum there."], "structure": {"cell": {"a": 10.579, "b": 4.494, "c": 8.561, "beta": 113.65}, "sites": [["Y", "2a", 0, 0, 0], ["Y", "4i", 0.3294, 0, 0.3351], ["Ag", "4i", 0.3929, 0, 0.727], ["Zn", "4i", 0.0448, 0, 0.3848], ["Zn", "4i", 0.2727, 0, 0.9459]], "relaxed_in": "r²SCAN", "starting_structure": "a calculated one from the Alexandria database"}, "values": {"mean_charges_e": {"Y": 1.67, "Ag": -1.14, "Zn": -0.68}, "charges_of_unlike_sites_e": {"Zn1": -0.66, "Zn2": -0.71}, "mean_basin_volumes_Å3": {"Y": 16.5, "Ag": 26.0, "Zn": 21.2}}, "ground_state": {"method": "r²SCAN", "program": "our DFT code", "energy_above_hull_meV_per_atom": 33, "magnetic_order": "none"}, "run_times": {"this_property": ["Our DFT code, r²SCAN single point with Bader charges (9 atoms, 480 k-points): 16 s on 16 vCPUs (AMD EPYC)."]}}